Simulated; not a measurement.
{"formula": "MgMnO2", "space_group": "P2_1/m", "property": "magnetic ground state among collinear orders", "method": {"name": "r²SCAN+U (U = 1.7 eV on Mn)", "program": "dft", "known_error": "On oxides and halides with a U in our tests, it told rightly whether a magnet has a net moment or is an antiferromagnet in 158 of 184, missed measured ordered moments by 0.3 μB on average, and gave an order to 10 of 11 that really have none. Its competing phases and elements may have used any of our builds. Put on one zero, their energies agreed within 0.13 meV per atom in nine of ten, but about one magnetic run in fifty ended in another state."}, "notes": ["The moments are spins alone, and a site's is that within a sphere whose radius is about 0.4 of its atom's shortest bond.", "A label such as Mn1 counts that element's sites, in the structure's order.", "In our tests on oxides of divalent Mn or Ni, the gap in r²SCAN with a U was mostly too narrow, by up to 1.8 eV."], "caution": "Some of these results are doubtful; see the notes after them.", "values": {"magnetic_order": "antiferromagnetic", "kind_of_order_is_decided_in_this_method": true, "net_moment_μB_per_formula_unit": 0.0, "site_moments_μB": {"Mn1": [4.22, -4.22], "Mn2": [4.22, -4.22], "O1": [0.03, -0.03], "O2": [0.03, -0.03], "O3": [0.04, -0.04], "O4": [0.04, -0.04]}, "list_of_orders": [{"order": "the ground state's order (spins opposed in half of the Mn2–Mn2 pairs at 3.04 Å, all at 3.06 Å, all of the Mn1–Mn2 pairs at 4.38 Å, none at 5.28 Å, 1/3 at 5.30 Å and half at 5.32 Å)", "energy_meV_per_magnetic_atom": -51}, {"order": "spins opposed in half of the Mn2–Mn2 pairs at 3.04 Å, all at 3.06 Å, all of the Mn1–Mn2 pairs at 4.38 Å, none at 5.28 Å, 2/3 at 5.30 Å and half at 5.32 Å", "energy_meV_per_magnetic_atom": -51}, {"order": "spins opposed in half of the Mn2–Mn2 pairs at 3.04 Å, all at 3.06 Å, all of the Mn1–Mn2 pairs at 4.38 Å, all at 5.28 Å, 1/3 at 5.30 Å and half at 5.32 Å", "energy_meV_per_magnetic_atom": -51}, {"order": "parallel spins", "energy_meV_per_magnetic_atom": 0}]}, "structure": {"cell": {"a": 7.499, "b": 3.045, "c": 7.55, "beta": 109.65}, "sites": [["Mg", "2e", 0.0622, 0.25, 0.1827], ["Mg", "2e", 0.3106, 0.25, 0.9401], ["Mn", "2e", 0.5604, 0.25, 0.6908], ["Mn", "2e", 0.8156, 0.25, 0.4352], ["O", "2e", 0.0617, 0.25, 0.7018], ["O", "2e", 0.3053, 0.25, 0.4302], ["O", "2e", 0.5647, 0.25, 0.1749], ["O", "2e", 0.8171, 0.25, 0.9419]], "relaxed_in": "r²SCAN+U (U = 1.7 eV on Mn)", "starting_structure": "a calculated one from the Materials Project"}, "ground_state": {"method": "r²SCAN+U", "program": "dft", "energy_above_hull_meV_per_atom": 19}, "notes_on_the_results": {"notes": ["By their coarse meshes of k-points, the list's energies can be several meV off.", "Spins are opposed in half of the Mn2–Mn2 pairs at 3.02 Å and in all of the Mn1–Mn1 pairs at 3.04 Å. The spins form (010) layers 1.5 Å apart, two up and two down. The pairs that O bridges at over 140° are Mn–O–Mn at 4.37 Å (177°), all opposed.", "This is the lowest state found from 26 collinear starts. The list's distances and energies, per Mn, are from rougher runs with fewer k-points, on the structure relaxed from parallel spins. With the two compared states relaxed and with the full k-points, this state lies 56 meV per Mn below parallel spins. The list leaves out further states, from −50 up.", "By our own fit to the orders' energies, the couplings compete. So a non-collinear order, which this search leaves out, may be lower on the undistorted crystal, although this order's distortion can make up for that.", "In its magnetic order, a distortion shifts atoms by up to 0.03 Å, which is averaged out in the structure that is given. Before that averaging, Mn2 has 6 O at 2.18 to 2.23 Å; Mn1 has 6 O at 2.18 to 2.24 Å."]}}